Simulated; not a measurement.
{"material": "amorphous Al₆₇Si₂₅Sr₈ oxide", "family": "silicate glasses and oxynitrides", "design": {"base": "Al", "second": "Si", "second_percent": 25, "third": "Sr", "third_percent": 8, "fourth": null, "fourth_percent": 0, "nitrogen": 0}, "nominal_atomic_percent": {"Al": 25.92, "O": 61.32, "Si": 9.67, "Sr": 3.09}, "method": "One cell of this glass, which learned potentials quenched from the melt and DFT then relaxed. One cell's values scatter about the glass's. Springs kept the hot anions from pairing. So fast a quench leaves more disorder than a real glass has, and the composition may really crystallise or unmix. VASP then calculated the cells in r²SCAN+rVV10 at one k-point, without spin. A cell counts as relaxed if no force is over 0.15 eV/Å. A learned potential proposes how the ions follow a strain or a field, and directions in which it slides are pinned. That can leave one cell's modulus a fifth too high. The moduli are Voigt's averages, an upper bound. Neighbours are counted within 1.32 times the cation's usual distance to its three nearest anions, and their means are over the cations. The mean bond length averages each kind of bond's median. The formation energy is from the elements' crystals and molecules, whose runs had their own cutoff and k-meshes, with no correction. The electrons' responses are plain r²SCAN's. The spectrum is of independent electrons on a finer mesh, with the empty bands raised by HSE06's shift. Tauc's line is fitted where α is 30,000 to 200,000 per cm, and no gap is given where it ends well below the cells' lowest transitions. The index is at 633 nm, from ε∞ in a finite field, with that spectrum's dispersion.", "check_against_measurements": {"summary": "Against measurements on dense films and bulk glasses of oxides and oxynitrides, this method's mean error, and its root-mean-square error in a change, were: density 1% low and 5% (45 cases); Young's modulus 18% low and 21% (29 cases); index 1% high and 3% (34 cases); dielectric constant κ 3% low and 37% (76 cases); Tauc gap 13% low and 23% (31 cases, and 1 with no value). Over amorphous materials of all sorts, they were 1% high and 2% for 50 bond lengths, and 1% high and 13% for 53 coordination numbers. No formation energy or thermal conductivity was compared.", "properties": {"density": {"bar": "met", "least_change_taken_as_resolved": "12%"}, "Young's modulus": {"bar": "missed, with an error in a change of 21% (23% among films), against a bar of 11% and 64% for predicting no change", "least_change_taken_as_resolved": "26%"}, "refractive index": {"bar": "missed, with an error in a change of 4.1% among films, against a bar of 3.5% and 19% for predicting no change", "least_change_taken_as_resolved": "7%"}, "dielectric constant κ": {"bar": "missed, with an error in a change of 37% (45% among films), against a bar of 15% and 90% for predicting no change", "least_change_taken_as_resolved": "57%"}, "Tauc gap": {"bar": "missed, with an error in a change of 23%, against a bar of 9% and 39% for predicting no change", "least_change_taken_as_resolved": "26%"}, "mean bond length": {"bar": "missed, with an error in a change of 2.7% among films, against a bar of 2% and 22% for predicting no change", "least_change_taken_as_resolved": "4%"}, "mean coordination number": {"bar": "missed, with an error in a change of 13% (15% among films), against a bar of 10% and 69% for predicting no change", "least_change_taken_as_resolved": "17%"}}}, "atoms_in_the_cell": {"Al": 26, "O": 62, "Si": 10, "Sr": 3}, "density_g_per_cm3": 3.07, "youngs_modulus_gpa": 121.724, "mean_coordination": 4.564, "mean_bond_length_angstrom": 1.869, "formation_energy_ev_per_atom": -3.175, "static_dielectric_constant": 7.805, "refractive_index": 1.627, "tauc_gap_ev": 6.062, "bulk_modulus_gpa": 96.986, "shear_modulus_gpa": 47.15, "electronic_dielectric_constant": 2.612, "hse06_gap_between_levels_at_gamma_ev": 5.832, "failures": [], "structure_from_the_learned_potential": {"cubic_cell_side_angstrom": 10.66, "positions_angstrom": {"Al": [[3.546, 0.993, 9.648], [0.843, 6.545, 4.889], [8.721, 3.901, 0.357], [5.313, 3.139, 0.263], [7.171, 7.697, 3.421], [3.037, 4.529, 1.176], [10.296, 7.398, 2.429], [2.11, 7.666, 7.978], [0.015, 4.338, 2.345], [7.424, 1.668, 9.503], [8.486, 6.989, 0.561], [4.83, 9.687, 7.754], [3.563, 8.6, 9.997], [7.436, 3.267, 2.627], [1.137, 0.248, 10.336], [0.854, 6.421, 10.152], [3.14, 8.859, 4.579], [9.331, 2.775, 7.973], [1.334, 4.696, 7.534], [1.038, 3.361, 10.0], [4.513, 4.285, 3.258], [1.776, 3.821, 4.324], [6.611, 2.161, 4.786], [8.959, 5.703, 8.495], [5.956, 10.192, 5.22], [3.784, 4.848, 8.728]], "O": [[5.347, 4.983, 7.808], [4.239, 3.265, 1.837], [4.012, 0.561, 8.023], [2.796, 10.179, 10.397], [10.315, 7.0, 0.653], [3.776, 5.734, 2.329], [1.944, 2.149, 4.857], [5.909, 6.917, 2.591], [10.629, 0.639, 3.832], [2.339, 7.433, 5.18], [6.992, 3.287, 0.856], [4.772, 1.491, 0.071], [1.933, 7.72, 9.764], [7.483, 0.079, 10.037], [0.248, 10.567, 8.901], [3.822, 8.442, 3.02], [0.455, 6.048, 3.145], [9.95, 7.324, 5.147], [9.215, 9.849, 6.985], [4.297, 4.505, 10.377], [3.699, 8.386, 8.124], [0.101, 5.945, 8.59], [4.223, 7.584, 0.562], [0.233, 3.498, 8.43], [6.491, 9.943, 7.07], [0.289, 8.916, 2.787], [6.802, 9.458, 3.75], [10.618, 3.588, 3.962], [10.529, 3.732, 0.624], [6.086, 3.744, 3.697], [2.698, 6.005, 7.796], [6.226, 9.846, 1.394], [2.725, 3.608, 8.094], [6.797, 1.385, 2.749], [8.515, 7.373, 2.328], [7.526, 0.616, 5.387], [0.863, 0.303, 6.357], [3.52, 4.306, 4.679], [5.147, 1.039, 4.722], [0.825, 8.523, 7.278], [6.24, 3.0, 6.361], [2.406, 10.391, 4.263], [8.8, 4.363, 2.13], [8.406, 6.812, 7.325], [4.57, 9.125, 5.696], [7.249, 7.092, 5.037], [1.967, 1.858, 10.106], [8.428, 5.524, 10.202], [1.821, 3.968, 2.448], [8.834, 5.018, 5.379], [1.864, 4.965, 10.498], [8.087, 1.395, 7.839], [1.148, 4.978, 5.762], [9.774, 2.686, 6.287], [8.784, 10.336, 2.208], [6.151, 2.861, 9.057], [8.083, 4.211, 7.886], [7.498, 8.136, 10.444], [0.436, 0.356, 1.22], [8.852, 2.622, 9.773], [8.225, 2.775, 4.189], [5.281, 9.39, 9.578]], "Si": [[8.635, 6.598, 5.748], [6.629, 9.479, 10.486], [7.923, 0.114, 6.868], [4.421, 7.254, 2.098], [0.135, 9.954, 7.414], [7.231, 10.519, 2.508], [9.381, 3.539, 5.015], [6.479, 3.797, 7.732], [10.391, 10.393, 2.505], [1.236, 0.699, 4.838]], "Sr": [[4.594, 6.426, 5.912], [3.795, 2.273, 6.371], [4.044, 0.717, 2.36]]}}, "structure_relaxed_by_dft": {"cubic_cell_side_angstrom": 10.657, "positions_angstrom": {"Al": [[3.548, 0.994, 9.639], [0.836, 6.549, 4.902], [8.71, 3.899, 0.367], [5.309, 3.14, 0.259], [7.169, 7.696, 3.421], [3.03, 4.525, 1.164], [10.297, 7.394, 2.423], [2.115, 7.656, 7.962], [0.012, 4.341, 2.349], [7.422, 1.664, 9.498], [8.479, 6.976, 0.571], [4.836, 9.677, 7.743], [3.563, 8.592, 9.981], [7.433, 3.282, 2.632], [1.143, 0.249, 10.335], [0.85, 6.418, 10.14], [3.141, 8.857, 4.588], [9.337, 2.776, 7.981], [1.347, 4.677, 7.533], [1.02, 3.349, 10.023], [4.5, 4.277, 3.251], [1.771, 3.83, 4.323], [6.606, 2.165, 4.778], [8.952, 5.706, 8.497], [5.958, 10.192, 5.213], [3.799, 4.843, 8.707]], "O": [[5.361, 4.996, 7.801], [4.233, 3.262, 1.828], [4.018, 0.558, 8.018], [2.796, 10.174, 10.384], [10.31, 6.988, 0.654], [3.773, 5.73, 2.32], [1.938, 2.154, 4.843], [5.912, 6.908, 2.588], [10.613, 0.633, 3.842], [2.334, 7.434, 5.196], [6.982, 3.3, 0.863], [4.778, 1.486, 0.067], [1.938, 7.709, 9.753], [7.49, 0.074, 10.028], [0.245, 10.577, 8.902], [3.825, 8.43, 3.034], [0.452, 6.05, 3.158], [9.94, 7.329, 5.16], [9.219, 9.852, 6.971], [4.284, 4.498, 10.363], [3.695, 8.385, 8.113], [0.096, 5.933, 8.583], [4.222, 7.594, 0.563], [0.251, 3.483, 8.439], [6.496, 9.942, 7.064], [0.295, 8.913, 2.78], [6.8, 9.456, 3.744], [10.613, 3.593, 3.963], [10.512, 3.708, 0.646], [6.075, 3.747, 3.698], [2.699, 5.993, 7.797], [6.221, 9.848, 1.389], [2.751, 3.599, 8.061], [6.806, 1.397, 2.741], [8.516, 7.374, 2.334], [7.522, 0.623, 5.379], [0.88, 0.309, 6.366], [3.515, 4.308, 4.679], [5.147, 1.039, 4.705], [0.818, 8.518, 7.289], [6.237, 2.997, 6.355], [2.402, 10.386, 4.263], [8.79, 4.381, 2.138], [8.388, 6.819, 7.336], [4.573, 9.128, 5.696], [7.234, 7.086, 5.038], [1.973, 1.86, 10.106], [8.425, 5.518, 10.202], [1.822, 3.977, 2.446], [8.828, 5.02, 5.391], [1.842, 4.954, 10.498], [8.086, 1.401, 7.836], [1.141, 4.978, 5.764], [9.774, 2.686, 6.294], [8.782, 10.329, 2.197], [6.152, 2.864, 9.054], [8.086, 4.213, 7.883], [7.496, 8.125, 10.448], [0.45, 0.369, 1.228], [8.844, 2.628, 9.773], [8.219, 2.784, 4.192], [5.282, 9.378, 9.568]], "Si": [[8.623, 6.602, 5.758], [6.629, 9.472, 10.479], [7.927, 0.122, 6.861], [4.419, 7.249, 2.096], [0.138, 9.955, 7.416], [7.23, 10.524, 2.503], [9.38, 3.54, 5.021], [6.483, 3.798, 7.726], [10.388, 10.391, 2.505], [1.232, 0.703, 4.839]], "Sr": [[4.609, 6.406, 5.891], [3.789, 2.249, 6.356], [4.035, 0.709, 2.35]]}}, "run_times": ["melt and quench on the learned potential PET-MAD-S 1.6 (with VASP's single points, to correct its pressure), 6 runs (98 to 101 atoms): 5,536 to 7,536 s each on 4 vCPUs (AMD EPYC).", "r²SCAN+rVV10 relaxation in VASP, 6 runs (98 to 101 atoms): 300 to 922 s each on 16 vCPUs (AMD EPYC).", "r²SCAN response to a field in VASP, 4 runs (98 to 101 atoms): 834 to 2,127 s each on 16 vCPUs (AMD EPYC).", "r²SCAN+rVV10 force constants in VASP, 4 runs (98 to 101 atoms): 456 to 919 s each on 16 vCPUs (AMD EPYC, Intel Xeon).", "r²SCAN+rVV10 elastic constants in VASP, 6 runs (98 to 101 atoms): 805 to 1,808 s each on 16 vCPUs (AMD EPYC).", "HSE06 levels in VASP, 4 runs (98 to 101 atoms): 136 to 271 s each on 16 vCPUs (AMD EPYC).", "r²SCAN optical spectrum in VASP, 4 runs (98 to 101 atoms): 567 to 801 s each on 16 vCPUs (AMD EPYC)."]}